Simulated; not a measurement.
{"formula": "Fe2MnSi", "space_group": "Fm-3m", "property": "vacancy", "of": {"defect": "Mn vacancy", "charge": 0}, "method": {"name": "r²SCAN supercell, relaxed in a fixed cell", "program": "dft", "known_error": "In 25 pure metals the vacancy's energy was 0.3 eV from the measured one on average and up to 1.1 eV off; no alloy or metallic compound was checked, and of magnetic compounds only two oxides, whose O vacancies were 0.3 and 0.9 eV too high."}, "notes": ["Those differ slightly, which adds to the error of any difference between the runs, and can by itself fail a check.", "The remaining notes are on the crystal's structure and ground state.", "A real form can lie above another if it is made at high pressure or temperature. DFT can also misrank two forms, as r²SCAN puts rutile above anatase, and hcp Co above bcc.", "r²SCAN puts the magnetic metals Cr, Fe and Co too low in energy beside many of their compounds, so one that has been made can seem unstable, most of all where that element is among its competing phases.", "r²SCAN can give a metal moments that are too large, or that the real one lacks, and can choose the wrong order."], "caution": "The crystal's structure or ground state is in some doubt; see the notes after the results.", "structure": {"cell": {"a": 5.57}, "sites": [["Fe", "8c", 0.25, 0.25, 0.25], ["Mn", "4a", 0, 0, 0], ["Si", "4b", 0.5, 0.5, 0.5]], "relaxed_in": "r²SCAN", "starting_structure": "a calculated one from the Materials Project"}, "values": {"formation_energy_with_its_atom_put_in_its_element_eV": null, "element_as": null, "change_of_net_moment_muB": null}, "ground_state": {"method": "r²SCAN", "program": "dft", "energy_above_hull_meV_per_atom": 85, "magnetic_order": "antiferromagnetic"}, "notes_on_the_results": {"notes": ["Its energy isn't settled. The relaxation of its likeliest form didn't finish, and that may lie lower than the rest. In a supercell of 88 atoms that repeats every 10.4 Å, the calculation gave 1.55 eV for the vacancy, against antiferromagnetic δ-Mn (space group Im-3m, lower in r²SCAN than its usual form). The cell's net moment changed by 1.09 μB. A lone vacancy's energy in this crystal may be very different, so nothing here counts as a value. A learned potential (PET-OMat) gave DFT its first guess.", "The remaining notes are on the crystal's structure and ground state.", "Another structure of this formula, one built by analogy with a form of Fe₂CoSi, in space group F-43m, lies 6 meV per atom below the crystal.", "In its magnetic order, a distortion strains the crystal by up to 0.4% and shifts atoms by up to 0.03 Å, which is averaged out in the structure that is given."]}, "run_times": {"this_property": ["The learned potential PET-OMat, relaxations of a supercell with a vacancy (87 atoms, 1 defect position): 32 s on 16 vCPUs (AMD EPYC).", "r²SCAN relaxation in a fixed cell, with its SCF unconverged, 2 runs (87 atoms, 3×3×3 k-mesh, spin-polarised): 93 min to 3.7 h each on 16 vCPUs (AMD EPYC).", "r²SCAN relaxation in a fixed cell, out of memory (87 atoms, 3×3×3 k-mesh, spin-polarised): 8 s on 32 vCPUs (AMD EPYC).", "r²SCAN relaxation in a fixed cell, 2 runs (3×3×3 k-mesh, spin-polarised): 3.0 min (88 atoms, 4 steps) and 22 min (87 atoms, 18 steps) on 16 vCPUs (AMD EPYC).", "r²SCAN single point, 3 runs (spin-polarised): from 43 s (8 atoms, 297 k-points) to 14 min (87 atoms, 3×3×3 k-mesh) on 16 vCPUs (AMD EPYC), summing to 19 min.", "r²SCAN single point (87 atoms, 180 k-points, spin-polarised): 15 min on 32 vCPUs (Intel Xeon).", "Together these used 104 vCPU-hours.", "Its runs, timed or not, include those on the perfect crystal, but not any shared ones behind its element's energy."]}}